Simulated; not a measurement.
{"formula": "Hf3CN2", "space_group": "P-3m1", "property": "electric field gradients and quadrupole couplings", "method": {"name": "r²SCAN", "program": "dft", "known_error": "In our tests on 74 crystals, 83 quadrupole couplings of various elements lay typically 10% from the measured ones, and within 25% four times in five, though small ones can be far off."}, "notes": ["The gradients are for atoms at rest. Vzz is the tensor's principal value of largest size. A coupling is the size of eQVzz/h, for the isotope's tabulated quadrupole moment Q (Stone, IAEA, INDC(NDS)-0833, 2021). A site's number counts its element's sites in the structure's order.", "Spin–orbit coupling is left out, which can move the gradients at and beside Hf. In our tests it moved some heavy elements' by next to nothing, and Bi's in Bi₂Se₃ by over half."], "caution": "Some of these results are doubtful; see the notes after them.", "values": {"sites": {"Hf1": {"Vzz_1e21_V_per_m2": 1.82, "asymmetry": 0.0, "isotope": "177Hf", "quadrupole_coupling_size_MHz": 149, "highest_NQR_line_MHz": 31.8}, "Hf2": {"Vzz_1e21_V_per_m2": 1.68, "asymmetry": 0.0, "isotope": "177Hf", "quadrupole_coupling_size_MHz": 137, "highest_NQR_line_MHz": 29.3}, "C": {"Vzz_1e21_V_per_m2": 0.39, "asymmetry": 0.0}, "N": {"Vzz_1e21_V_per_m2": -0.31, "asymmetry": 0.0, "Vzz_axis": "along c", "isotope": "14N", "quadrupole_coupling_size_MHz": 0.154, "highest_NQR_line_MHz": 0.115}}}, "structure": {"cell": {"a": 3.231, "c": 7.907}, "sites": [["Hf", "1a", 0, 0, 0], ["Hf", "2d", "1/3", "2/3", 0.3366], ["C", "1b", 0, 0, 0.5], ["N", "2d", "1/3", "2/3", 0.8393]], "relaxed_in": "r²SCAN", "starting_structure": "a calculated one from the Open Quantum Materials Database"}, "ground_state": {"method": "r²SCAN", "program": "dft", "energy_above_hull_meV_per_atom": 18, "magnetic_order": "none"}, "notes_on_the_results": {"notes": ["By Löwdin's projections, N's p orbital along the axis of Vzz holds 1.43 electrons, and the two across it 1.42 each on average. These counts move charge from anions to cations, so they compare only between sites with like neighbours, and to about 0.03 electron. In our tests an imbalance of under 0.2 electron followed the gradient poorly.", "At Hf1, Hf2 and C, a coarser mesh of k-points may change the gradient by up to a quarter, or by 0.04 × 10²¹ V/m² where it is small.", "The remaining notes are on the crystal's structure and ground state.", "Another structure of this formula, one from Alexandria in space group Immm, lies 16 meV per atom below the crystal."]}, "run_times": {"this_property": ["r²SCAN single point with electric field gradients (6 atoms, 6,561 k-points): 15 s on 16 vCPUs (AMD EPYC).", "r²SCAN single point with electric field gradients (6 atoms, 3,087 k-points): 26 s on 4 vCPUs (AMD EPYC).", "r²SCAN single point (6 atoms, 1,125 k-points): 12 s on 4 vCPUs (AMD EPYC).", "Together these used 6.5 vCPU-minutes."]}}